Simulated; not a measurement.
{"material": "amorphous SiO₂/largely crystalline HfO₂ with an oxide layer of 75% Tb and 25% Ca", "family": "dipole layers between amorphous silica and largely crystalline hafnia", "design": {"dopant": "Tb", "codopant": "Ca", "share": 25}, "added_cations_1e14_per_cm2": {"Ca": 1.81, "Tb": 5.44}, "method": "Learned potentials made this structure. NEP89 quenched the two films, and PET-MAD relaxed them, and then, with every mass set to 25 u, melted the middle of the stack at 5000 K, held it at 3200 K for 4.5 ps, cooled it to 1400 K in 9 ps and then to 100 K, and relaxed it. r²SCAN in our DFT code at 500 eV (PAW, Γ point, dipole correction) then relaxed it for up to 12 steps, towards 0.12 eV/Å. Atoms tagged 0 stayed where the potentials put them, and those tagged 2 moved as one body. The undoped stacks' and crystalline oxides' values were calculated beforehand in our DFT code, with the same PAW files. A threshold shift is the vacuum step of a blank, which is the same stack with a layer of HfO₂, less this stack's. The learned potential is poor for open 4f shells, so it melted Y in place of Tb, and only the DFT relaxation tells the two apart. There Tb is trivalent, with its 4f electrons held in the core, so their levels are left out of the gap.", "check_against_measurements": "This method missed its check: for six elements, differences between mean shifts were 0.32 V off, where 0.25 was allowed and predicting no change gives 0.44. That supports a large change's direction, and not its size. The other quantities are unchecked. No measured shift was compared for Ca. No measured shift was compared for Tb.", "limits": "There is no silicon channel, gate metal or fixed charge, and the layer was put at the interface by hand. The potentials have no explicit long-range electrostatics. PET-MAD's energies favour large dipoles more than r²SCAN's do, so it probably exaggerates differences between layers. The slab's free faces can set its gap. The melt's height is fixed by an assumed volume for each oxide, which the added thickness mostly repeats.", "note": "This is one small glass. Its step scatters from glass to glass by 0.6 to 1.2 V, depending on the layer, so only the mean of many is a prediction. A state's shares are as our DFT code divides it among the atoms, and another division would give other shares.", "caution": "Some of these results are doubtful; see the notes after them.", "zero_of_the_shifts": "The blank only adds HfO₂ to HfO₂, which should shift nothing, yet its vacuum step lies 0.26 ± 0.05 V from that of the stack with no layer, for an unknown cause. So the zero of these shifts is unsure by about that much, and those from the blank were mostly more negative than the measured ones.", "threshold_shift_of_all_cells_V": {"mean": -0.544, "standard_error": 0.074, "cells": 127, "mean_from_the_stack_with_no_layer": -0.282}, "r2SCAN": {"vacuum_step_hafnia_less_silica_eV": -1.855, "slab_gap_eV": 3.068, "highest_filled_state_shares": {"O": 0.94, "Si": 0.03, "Hf": 0.0, "Tb": 0.0, "Ca": 0.03}, "lowest_empty_state_shares": {"O": 0.41, "Si": 0.01, "Hf": 0.56, "Tb": 0.02, "Ca": 0.0}, "threshold_shift_V": 0.285, "largest_force_left_eV_per_angstrom": 0.12, "dopants": {"Ca": {"effective_coordination_number": 3.61, "oxygen_bond_angstrom": 2.288, "share_of_its_oxygens_on_Si": 1.0, "share_of_its_oxygens_on_Hf": 0.0}, "Tb": {"effective_coordination_number": 6.05, "oxygen_bond_angstrom": 2.329, "share_of_its_oxygens_on_Si": 0.33, "share_of_its_oxygens_on_Hf": 0.77}}, "Si_O_Si_bridges": 38, "oxygens_on_one_Si": 20, "O_O_bonds": 0}, "structure_from_the_learned_potentials": {"cell_angstrom": [10.5, 10.5, 29.0], "elements": "O Si Si O O Si Si O O Si O O O O O O Si Si O O O O O Si O O O O O Si O O Si Si Si O O O O O Si O Si O O Si O Si O O O O O O Si Si Si O Si O Si O O O O O Si Si Si O O O O O O O Hf O O Hf Hf O Hf O Hf O O Hf O O O Hf O O Hf O Hf O O Hf O O O O Hf O O O Hf Hf O O O Hf O Hf O Hf O O O Hf O Hf O Hf O O O Hf O O Hf O O Hf O Hf O O O Hf O O Tb Ca O O O O Tb O O Tb Ca Tb Tb O O Tb O O O", "tags": "0111011010010010000011001111000001011000110100110100011000110100110110001221211212112121121222211112112222122112222121112112211212111221221121221111111111111111111", "positions_angstrom": [[3.617, 1.126, 7.32], [0.079, 1.898, 11.451], [6.717, 1.511, 10.915], [8.0, 0.988, 10.118], [2.63, 7.328, 5.493], [7.158, 6.239, 11.933], [3.044, 1.471, 11.432], [6.095, 4.151, 5.73], [8.753, 5.979, 11.821], [1.507, 3.139, 6.116], [9.418, 0.23, 5.947], [1.823, 7.914, 9.982], [2.141, 4.634, 5.877], [0.182, 6.115, 5.939], [5.759, 0.179, 10.956], [10.441, 2.784, 5.783], [6.279, 2.517, 5.92], [1.749, 6.162, 6.269], [7.219, 9.412, 6.798], [8.988, 1.961, 7.87], [3.309, 10.372, 11.849], [10.09, 3.417, 11.577], [2.459, 2.173, 5.219], [8.832, 9.543, 6.899], [6.098, 2.768, 10.082], [4.544, 8.295, 11.061], [1.153, 4.731, 14.654], [5.706, 10.413, 17.915], [9.32, 8.074, 6.503], [2.61, 7.685, 8.589], [4.846, 8.746, 6.26], [6.202, 2.205, 7.519], [6.778, 5.261, 6.72], [0.136, 0.14, 16.417], [9.443, 6.507, 6.875], [0.041, 1.304, 9.932], [7.584, 9.898, 14.236], [1.699, 2.822, 7.711], [9.465, 6.393, 8.506], [7.808, 2.2, 5.468], [2.312, 5.399, 13.655], [6.258, 6.423, 10.562], [3.26, 8.761, 6.036], [0.684, 7.216, 15.695], [5.09, 1.649, 5.204], [9.194, 1.832, 6.245], [2.982, 1.609, 9.82], [4.818, 9.726, 11.816], [9.324, 9.931, 8.398], [6.46, 4.966, 12.671], [3.969, 6.852, 8.902], [2.619, 8.9, 7.514], [6.53, 4.688, 8.22], [9.719, 0.886, 12.39], [6.58, 8.656, 13.98], [3.077, 2.262, 8.347], [6.088, 8.315, 7.166], [6.265, 6.781, 6.676], [1.77, 8.179, 16.347], [1.602, 1.82, 12.019], [3.602, 1.123, 5.689], [7.017, 7.621, 12.806], [8.343, 5.433, 6.376], [1.749, 6.509, 7.876], [0.741, 0.884, 17.779], [3.388, 8.219, 16.42], [5.746, 3.326, 8.597], [9.225, 0.906, 9.076], [5.214, 7.402, 9.83], [5.972, 8.356, 8.799], [3.092, 10.142, 5.186], [4.138, 3.494, 8.447], [8.52, 3.092, 14.341], [0.27, 7.995, 21.79], [0.319, 9.747, 23.745], [9.182, 10.204, 19.472], [1.685, 9.745, 22.27], [6.272, 5.002, 15.6], [3.378, 1.22, 16.773], [6.934, 2.738, 22.289], [5.914, 7.946, 19.554], [5.522, 0.993, 21.8], [5.378, 3.444, 13.282], [1.529, 8.036, 18.007], [9.525, 4.489, 23.381], [1.561, 6.193, 20.058], [8.377, 9.742, 23.81], [0.473, 5.388, 16.533], [5.215, 9.388, 13.35], [8.045, 4.488, 22.002], [5.891, 2.467, 14.975], [6.934, 6.239, 22.288], [3.12, 9.743, 23.805], [8.379, 6.242, 23.81], [1.684, 2.744, 22.268], [1.356, 9.849, 20.066], [3.122, 6.469, 18.704], [3.906, 4.67, 19.293], [6.951, 1.967, 12.455], [6.937, 9.74, 22.284], [1.488, 2.781, 20.103], [6.738, 6.211, 20.189], [5.564, 2.738, 23.761], [5.518, 4.488, 21.802], [1.683, 6.245, 22.27], [2.8, 7.995, 21.986], [5.346, 6.478, 18.006], [8.048, 7.99, 21.997], [9.524, 7.991, 23.38], [5.939, 4.504, 19.328], [2.676, 5.646, 16.942], [5.519, 7.984, 21.802], [8.378, 2.738, 23.814], [9.526, 0.992, 23.379], [5.564, 6.237, 23.761], [0.077, 1.138, 19.727], [0.268, 4.494, 21.789], [5.534, 1.1, 19.728], [5.23, 2.739, 17.983], [7.511, 8.219, 18.248], [0.321, 2.744, 23.746], [8.554, 1.122, 13.895], [6.577, 2.751, 20.184], [4.267, 4.492, 23.383], [5.563, 9.741, 23.752], [0.056, 4.363, 19.598], [10.079, 1.024, 15.221], [2.802, 0.993, 21.984], [9.439, 9.617, 16.866], [4.267, 7.991, 23.383], [9.924, 6.025, 18.407], [3.962, 8.262, 19.329], [7.898, 10.177, 17.972], [2.798, 4.497, 21.986], [0.32, 6.242, 23.747], [5.294, 1.38, 16.57], [0.273, 0.998, 21.788], [4.268, 0.991, 23.381], [7.539, 1.498, 16.862], [0.912, 3.9, 17.833], [8.05, 0.991, 21.994], [7.54, 3.541, 16.081], [3.121, 2.744, 23.797], [3.121, 6.245, 23.802], [4.467, 6.403, 15.611], [0.147, 6.02, 10.152], [2.95, 6.868, 14.014], [3.702, 4.497, 13.832], [1.422, 5.69, 12.308], [3.635, 1.118, 19.484], [10.47, 8.074, 19.534], [7.408, 4.484, 17.933], [9.422, 2.772, 19.614], [9.768, 4.646, 13.281], [2.306, 8.016, 12.103], [2.873, 2.899, 18.282], [2.876, 9.958, 18.261], [4.194, 2.347, 12.123], [6.293, 7.815, 15.337], [7.544, 6.48, 16.909], [1.42, 9.729, 15.965], [6.591, 9.843, 20.149], [9.078, 5.104, 15.834]]}, "structure_after_r2SCAN": {"cell_angstrom": [10.5, 10.5, 29.0], "elements": "O Si Si O O Si Si O O Si O O O O O O Si Si O O O O O Si O O O O O Si O O Si Si Si O O O O O Si O Si O O Si O Si O O O O O O Si Si Si O Si O Si O O O O O Si Si Si O O O O O O O Hf O O Hf Hf O Hf O Hf O O Hf O O O Hf O O Hf O Hf O O Hf O O O O Hf O O O Hf Hf O O O Hf O Hf O Hf O O O Hf O Hf O Hf O O O Hf O O Hf O O Hf O Hf O O O Hf O O Tb Ca O O O O Tb O O Tb Ca Tb Tb O O Tb O O O", "tags": "0111011010010010000011001111000001011000110100110100011000110100110110001221211212112121121222211112112222122112222121112112211212111221221121221111111111111111111", "positions_angstrom": [[3.617, 1.126, 7.32], [0.02, 1.931, 11.443], [6.686, 1.525, 10.868], [7.971, 0.991, 10.092], [2.63, 7.328, 5.493], [7.173, 6.367, 11.886], [2.975, 1.517, 11.413], [6.095, 4.151, 5.73], [8.763, 6.143, 11.733], [1.507, 3.139, 6.116], [9.418, 0.23, 5.947], [1.799, 7.954, 9.945], [2.141, 4.634, 5.877], [0.182, 6.115, 5.939], [5.686, 0.235, 10.867], [10.441, 2.784, 5.783], [6.279, 2.517, 5.92], [1.749, 6.162, 6.269], [7.219, 9.412, 6.798], [8.988, 1.961, 7.87], [3.243, 10.42, 11.815], [10.003, 3.439, 11.554], [2.459, 2.173, 5.219], [8.832, 9.543, 6.899], [6.087, 2.82, 10.093], [4.501, 8.351, 11.025], [1.097, 4.945, 14.537], [5.482, 10.721, 17.735], [9.32, 8.074, 6.503], [2.61, 7.685, 8.589], [4.846, 8.746, 6.26], [6.202, 2.205, 7.519], [6.778, 5.261, 6.72], [0.039, 0.479, 16.324], [9.443, 6.507, 6.875], [0.017, 1.299, 9.94], [7.564, 10.046, 14.186], [1.699, 2.822, 7.711], [9.465, 6.393, 8.506], [7.808, 2.2, 5.468], [2.268, 5.533, 13.499], [6.226, 6.464, 10.553], [3.26, 8.761, 6.036], [0.608, 7.559, 15.455], [5.09, 1.649, 5.204], [9.194, 1.832, 6.245], [2.93, 1.613, 9.806], [4.756, 9.792, 11.748], [9.324, 9.931, 8.398], [6.531, 5.079, 12.645], [3.969, 6.852, 8.902], [2.619, 8.9, 7.514], [6.53, 4.688, 8.22], [9.654, 0.924, 12.377], [6.561, 8.819, 13.891], [3.077, 2.262, 8.347], [6.088, 8.315, 7.166], [6.265, 6.781, 6.676], [1.666, 8.516, 16.162], [1.543, 1.88, 12.013], [3.602, 1.123, 5.689], [7.01, 7.763, 12.739], [8.343, 5.433, 6.376], [1.749, 6.509, 7.876], [0.66, 1.286, 17.631], [3.28, 8.522, 16.222], [5.746, 3.326, 8.597], [9.213, 0.903, 9.069], [5.186, 7.436, 9.826], [5.972, 8.356, 8.799], [3.092, 10.142, 5.186], [4.138, 3.494, 8.447], [8.385, 3.277, 14.251], [0.103, 8.443, 21.58], [0.152, 10.194, 23.535], [9.031, 10.648, 19.342], [1.518, 10.192, 22.06], [6.166, 5.264, 15.522], [3.213, 1.61, 16.56], [6.766, 3.186, 22.079], [5.75, 8.356, 19.352], [5.355, 1.44, 21.59], [5.32, 3.591, 13.109], [1.407, 8.362, 17.811], [9.358, 4.937, 23.171], [1.385, 6.591, 19.852], [8.21, 10.19, 23.601], [0.365, 5.735, 16.32], [5.194, 9.529, 13.279], [7.878, 4.936, 21.792], [5.79, 2.726, 14.827], [6.766, 6.687, 22.078], [2.953, 10.19, 23.595], [8.212, 6.69, 23.6], [1.517, 3.192, 22.058], [1.209, 10.266, 19.86], [2.971, 6.837, 18.527], [3.748, 5.04, 19.122], [6.897, 2.011, 12.401], [6.77, 10.188, 22.074], [1.327, 3.223, 19.904], [6.588, 6.633, 19.992], [5.396, 3.186, 23.551], [5.351, 4.935, 21.592], [1.516, 6.692, 22.06], [2.632, 8.443, 21.776], [5.202, 6.819, 17.85], [7.881, 8.438, 21.787], [9.356, 8.439, 23.17], [5.778, 4.921, 19.148], [2.547, 5.938, 16.792], [5.352, 8.431, 21.592], [8.211, 3.186, 23.604], [9.359, 1.439, 23.169], [5.397, 6.684, 23.551], [-0.066, 1.575, 19.541], [0.101, 4.941, 21.579], [5.367, 1.532, 19.518], [5.094, 3.083, 17.795], [7.39, 8.579, 18.104], [0.154, 3.192, 23.536], [8.443, 1.307, 13.812], [6.407, 3.173, 19.993], [4.1, 4.94, 23.173], [5.396, 10.188, 23.542], [-0.121, 4.794, 19.392], [9.953, 1.342, 15.142], [2.635, 1.44, 21.774], [9.383, 9.948, 16.859], [4.1, 8.439, 23.173], [9.744, 6.443, 18.153], [3.798, 8.626, 19.142], [7.737, 10.528, 17.858], [2.631, 4.944, 21.777], [0.152, 6.69, 23.537], [5.12, 1.698, 16.403], [0.106, 1.446, 21.579], [4.101, 1.439, 23.171], [7.385, 1.792, 16.756], [0.705, 4.267, 17.642], [7.883, 1.438, 21.784], [7.432, 3.832, 15.964], [2.954, 3.191, 23.587], [2.954, 6.693, 23.592], [4.388, 6.667, 15.484], [0.187, 6.013, 10.096], [2.888, 7.008, 13.845], [3.651, 4.634, 13.65], [1.378, 5.772, 12.161], [3.473, 1.534, 19.295], [10.285, 8.525, 19.3], [7.309, 4.813, 17.819], [9.27, 3.194, 19.443], [9.677, 4.776, 13.198], [2.169, 8.174, 12.034], [2.705, 3.307, 18.052], [2.74, 10.346, 18.062], [4.134, 2.398, 12.066], [6.242, 8.017, 15.251], [7.514, 6.778, 16.802], [1.327, 10.084, 15.858], [6.453, 10.276, 19.927], [8.986, 5.376, 15.63]]}, "notes_on_the_results": {"known_limit": "Where our DFT code holds a lanthanide's 4f shell in the core, it uses pslibrary's PAW files with an added f projector. That projector was set by agreement with VASP, so a repeat in VASP isn't wholly independent. "}, "run_times": ["melt and quench of 2 cells with the learned potential PET-MAD, 64 runs (163 atoms): 2,043 to 5,479 s each on 4 vCPUs (AMD EPYC, Intel Xeon).", "r²SCAN relaxation in our DFT code, 127 runs (163 atoms): 131 to 1,026 s each on 16 vCPUs (AMD EPYC, Intel Xeon).", "HSE06 single point in our DFT code, 4 runs (163 atoms): 568 to 912 s each on 16 vCPUs (AMD EPYC, Intel Xeon)."]}